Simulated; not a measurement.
{"formula": "V3Rh3Pt2", "space_group": "Pmmm", "property": "orbital make-up of the electronic states", "method": {"name": "r²SCAN, with Löwdin's projections of the states", "program": "our DFT code", "known_error": "In our tests on 61 crystals, our DFT code and VASP agreed within 0.05 eV on a centre and 1 point on a share nine times in ten, but another choice of orbitals often changes a share by 10 to 60% of itself, and typically moves a centre by 0.1 eV, or by 0.3 for an early metal's d and 0.7 for a metal's p."}, "notes": ["Our DFT code projects the states on free atoms' orbitals, made orthogonal by Löwdin's method, and our own script averages over energy, so counts and shares are approximate.", "A shell's centre is the mean energy of the middle 80% of its filled states, over all its element's atoms, and its marks are the means around their 10% and 90% points. Its count includes its share of the bonds, so a formally empty shell has one too.", "Energies are from the Fermi level, and states are counted down to −12 eV, or −17 for V 3d. A shell may have gaps between its marks, so its centre is a mean and needn't be a level. Weight in a distant band can pull a mark far out, and the centre too.", "Densities of states are of both spins, and are converged to about 5%, except beside narrow peaks and in dips. Those at the Fermi level are averaged over about 0.1 eV, so beside a steep edge they take in its tail.", "The rest of the states lies in shells that aren't named, such as most elements' outer s, or in no orbital, as between the atoms. Most metals' empty p shells aren't projected on, so their neighbours' counts and shares take in part of that weight.", "These states are calculated without spin–orbit coupling, which would split Pt 5d.", "The remaining notes are on the crystal's structure and ground state.", "r²SCAN can give a metal moments that are too large, or that the real one lacks, and can choose the wrong order."], "caution": "The crystal's structure or ground state is in some doubt; see the notes after the results.", "structure": {"cell": {"a": 3.8, "b": 3.828, "c": 7.647}, "sites": [["V", "1a", 0, 0, 0], ["V", "2r", 0, 0.5, 0.2574], ["Rh", "1c", 0, 0, 0.5], ["Rh", "1f", 0.5, 0.5, 0], ["Rh", "1h", 0.5, 0.5, 0.5], ["Pt", "2s", 0.5, 0, 0.2482]], "relaxed_in": "r²SCAN", "starting_structure": "a calculated one from the Alexandria database"}, "values": {"filled_shells": {"V 3d": {"electrons_per_atom": 3.8, "centre_eV": -2.15, "lower_mark_eV": -5.2, "upper_mark_eV": -0.3}, "Rh 4d": {"electrons_per_atom": 8.2, "centre_eV": -3.14, "lower_mark_eV": -5.6, "upper_mark_eV": -1.1}, "Pt 5d": {"electrons_per_atom": 8.8, "centre_eV": -4.32, "lower_mark_eV": -5.9, "upper_mark_eV": -1.7}}, "states_at_the_fermi_level_per_eV_per_atom": 0.79, "mean_states_per_eV_per_atom_in_ranges_from_the_fermi_level": {"−1.5 to 0 eV": 0.96, "−0.3 to 0 eV": 0.79, "0 to 0.3 eV": 0.81, "0 to 1.5 eV": 1.18}, "shares_at_the_fermi_level_percent": {"V 3d": 58, "Rh 4d": 24, "Pt 5d": 9, "the rest": 10}, "states_at_the_fermi_level_per_eV_per_atom_of_its_element": {"V 3d": 1.21, "Rh 4d": 0.5, "Pt 5d": 0.28}}, "ground_state": {"method": "r²SCAN", "program": "our DFT code", "energy_above_hull_meV_per_atom": 37, "magnetic_order": "antiferromagnetic"}, "notes_on_the_results": {"notes": ["Within 1.5 eV of the Fermi level the density of states, per eV and atom and averaged over about 0.1 eV, is highest (1.45) at +1.25 eV. Within 1.5 eV of the Fermi level it is lowest (0.75) at −0.65 eV.", "The remaining notes are on the crystal's structure and ground state.", "In its magnetic order, a distortion strains the crystal by up to 0.2% and shifts atoms by up to 0.01 Å, which is averaged out in the structure that is given."]}, "run_times": {"this_property": ["Our DFT code, r²SCAN single point with density of states (16 atoms, 245 k-points, 1,296-point k-mesh for the density of states, spin-polarised): 1.7 min on 16 vCPUs (AMD EPYC)."]}}